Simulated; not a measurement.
{"formula": "RbNbTeO6", "space_group": "Imma", "property": "band gap under pressure", "method": {"name": "r²SCAN, from cells of slightly less and more volume with the shape and atoms relaxed, at 0 K", "program": "dft", "known_error": "In our tests of r²SCAN on nine mostly stiff crystals without moments, the gap's dE/d ln V was on average 1.0 eV from the measured one and its dE/dP 7 meV per GPa, though a soft crystal's error per GPa can be many times that."}, "notes": ["The slopes leave out spin–orbit coupling, which can change them.", "The remaining notes are on the crystal's structure and ground state.", "In a wide-gap oxide of Ti, V, Nb, Ta, Mo or W, the gap in r²SCAN is typically 0 to 15% below the measured edge of absorption, by our tests."], "values": {"gap_slope_with_pressure_meV_per_GPa": 48.8, "gap_slope_with_log_volume_eV": -6.05, "least_direct_gap_slope_with_log_volume_eV": -6.15, "hydrostatic_bulk_modulus_GPa": 124}, "structure": {"cell": {"a": 7.218, "b": 7.333, "c": 10.311}, "sites": [["Rb", "4e", 0, 0.25, 0.6285], ["Nb", "4a", 0, 0, 0], ["Te", "4c", 0.25, 0.25, 0.25], ["O", "4e", 0, 0.25, 0.3207], ["O", "4e", 0, 0.25, 0.9362], ["O", "16j", 0.195, 0.0636, 0.1279]], "relaxed_in": "r²SCAN", "starting_structure": "a calculated one from the Materials Project"}, "ground_state": {"method": "r²SCAN", "program": "dft", "energy_above_hull_meV_per_atom": 0, "band_gap_eV": 3.08, "band_gap_with_spin_orbit_eV": 3.09, "magnetic_order": "none"}, "notes_on_the_results": {"notes": ["With 2% less and more volume (steps of 0.02 in ln V), and the shape and atoms relaxed, the pressure changes by +2.56 and −2.39 GPa, which is a bulk modulus of 124 GPa. Each 1% of volume changes a by 0.34%, b by 0.34% and c by 0.32%.", "The r²SCAN gap changes by +116 meV when squeezed and by −126 meV when stretched, so dE/d ln V is −6.05 eV and dE/dP is 48.8 meV per GPa.", "The least direct gap changes by +119 meV when squeezed and by −127 meV when stretched, so its dE/d ln V is −6.15 eV and its dE/dP is 49.6 meV per GPa."]}, "run_times": {"this_property": ["r²SCAN relaxation in a fixed cell, 6 runs (18 atoms, 5×5×5 k-mesh): from 5 s (2 steps) to 18 s (5 steps) on 16 vCPUs, summing to 69 s.", "r²SCAN single point with band energies, 3 runs (18 atoms, bands at 39 k-points): from 4 s (45 k-points) to 11 s (48 k-points) on 16 vCPUs, summing to 22 s.", "Together these used 24 vCPU-minutes."]}}